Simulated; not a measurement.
{"formula": "CsAgO", "space_group": "I4/mmm", "property": "surface energy and band edges", "of": {"face": "(1 1 0)", "termination": "2 Cs, with AgO2 at 0.13 Å beneath it as cut"}, "method": {"name": "r²SCAN+rVV10 on a slab, with HSE06 for the band edges that are marked so", "program": "dft", "known_error": "In our tests on ten faces, ionisation energies were on average 0.4 eV off in HSE06 and 0.8 in r²SCAN, and up to 1.1 and 1.7 too low (MgO), and seven faces' affinities 0.3 and 0.4 eV off on average, and up to 0.9 and 1.2; the surface energy is untested."}, "notes": ["The cut breaks 9.1 Cs–O (2.95 Å) bonds per nm², for the two new faces together.", "The slab is bare and stoichiometric. A learned potential (PET-OMat) chose its cut and starting positions, from which r²SCAN+rVV10 relaxed it, with its middle held. A reconstruction may have been missed.", "The remaining notes are on the crystal's structure and ground state.", "A measured crystal that otherwise matches it is reported with a distortion to a lower symmetry, which the calculated one lacks.", "r²SCAN+rVV10 puts Cu's and Ag's filled d levels too high, so such a compound's gap is typically 0.8 to 1.5 eV too narrow, and can close."], "caution": "The crystal's structure or ground state is in some doubt; see the notes after the results.", "values": {"surface_energy_J_per_m2": 0.31, "ionisation_energy_eV": 3.04, "electron_affinity_eV": 1.24, "ionisation_energy_hse06_eV": 3.7, "electron_affinity_hse06_eV": 0.96, "gap_at_face_eV": 1.8, "tensile_surface_stress_averaged_over_directions_N_per_m": 0.6, "outer_atoms_move_out_from_slab_middle_A": {"Cs": 0.16}}, "structure": {"cell": {"a": 10.131, "c": 6.129}, "sites": [["Cs", "8i", 0.3036, 0, 0], ["Ag", "8h", 0.3572, 0.3572, 0], ["O", "8j", 0.2144, 0.5, 0]], "relaxed_in": "r²SCAN+rVV10", "starting_structure": "a measured one from the Crystallography Open Database", "slab": {"atoms": 36, "thickness_A": 21.5, "surface_cell": {"a": 6.13, "b": 7.79, "gamma": 66.8}}}, "ground_state": {"method": "r²SCAN+rVV10", "program": "dft", "energy_above_hull_meV_per_atom": 0, "magnetic_order": "none"}, "notes_on_the_results": {"notes": ["The remaining notes are on the crystal's structure and ground state.", "The crystal's relaxation began in space group I4/m with 12 atoms in the primitive cell, and ended within 0.03 Å of the higher symmetry of space group I4/mmm.", "Learned potentials relaxed some other structures of this formula and put them higher, and DFT didn't calculate them, so one may still be lower."]}, "run_times": {"this_property": ["The learned potential PET-OMat, first guess at the structure, which DFT may not use (12 atoms): 10 s on 4 vCPUs (AMD EPYC).", "The learned potential PET-OMat, screening and relaxations of candidate slabs, 3 runs (at most 128 atoms): from 40 s (1 face) to 8.7 min (13 faces) on 16 vCPUs, summing to 10 min.", "r²SCAN+rVV10 relaxation in a fixed cell, 6 runs (cell with vacuum): from 11 s (36 atoms, 9 k-points, 2 steps) to 32 s (36 atoms, 9 k-points, 5 steps) on 16 vCPUs (AMD EPYC), summing to 1.9 min.", "r²SCAN+rVV10 single point, 6 runs: from 7 s (12 atoms, 4×4×4 k-mesh) to 32 s (24 atoms, 16 k-points, cell with vacuum) on 4 vCPUs (AMD EPYC), summing to 93 s.", "r²SCAN+rVV10 single point, 6 runs (cell with vacuum): from 15 s (36 atoms, 16 k-points) to 77 s (72 atoms, 4 k-points) on 16 vCPUs, summing to 2.6 min.", "r²SCAN+rVV10 single point with band energies, 3 runs (cell with vacuum): from 23 s (36 atoms, 16 k-points, bands at 13 k-points) to 49 s (72 atoms, 4 k-points, bands at 8 k-points) on 16 vCPUs (AMD EPYC), summing to 97 s.", "r²SCAN+rVV10 single point with band energies, 2 runs (12 atoms, bands at 1 k-point): 8 s (24 k-points) and 10 s (45 k-points) on 4 vCPUs (AMD EPYC).", "HSE06 single point, 4 runs: from 18 s (24 atoms, 4 k-points, cell with vacuum) to 92 s (48 atoms, 4 k-points, cell with vacuum) on 16 vCPUs, summing to 3.1 min.", "Together these used 5.3 vCPU-hours.", "These runs were for 3 cuts of its faces together."]}}